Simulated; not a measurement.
{"formula": "NdNiSb2", "space_group": "P4/nmm", "property": "relaxed structure and formation energy", "method": {"name": "r²SCAN", "program": "our DFT code", "known_error": "On compounds of trivalent lanthanides with 4f in the core in our tests, it missed measured volumes by 1.5% and five formation enthalpies by 0.1 eV per atom on average. Its competing phases and elements may have used one too. Put on one zero, their energies agreed within 0.13 meV per atom in nine of ten, but about one magnetic run in fifty ended in another state."}, "notes": ["A learned potential took the relaxation's first steps, and DFT finished it. No distortion of lower symmetry was looked for, except any that an order of spins or orbitals brings, so the crystal may be unstable against one.", "The values with spin–orbit coupling rest on a further run, with no atom moved. All the others leave it out. The coupling's change in the states at the Fermi level is from a coarse mesh of k-points, which in our tests left it up to 0.06 per eV per atom off.", "The hull is built from a list of measured and predicted phases of these elements, in the same method. Most of those were relaxed by a learned potential and then loosely by DFT, which in a few left the potential's cell as it was.", "The states at the Fermi level are averaged over about 0.1 eV.", "A label such as Sb1 counts that element's sites, in the structure's order.", "The formation energy is relative to double hcp Nd, ferromagnetic fcc Ni and rhombohedral Sb.", "Our list of phases has no other structure of this formula, so none was compared.", "Nd is calculated as trivalent, with its 4f electrons held in the core, so their moment and levels are left out. Its PAW file is pslibrary's, regenerated with an added f projector that was set by agreement with VASP.", "Holding 4f in the core leaves false steps in formation energy from one lanthanide to the next. The energy above the hull mostly cancels these steps. A frozen 4f shell overstates the lanthanides' contraction. In our r²SCAN tests against measured cells, insulators' volumes were typically 2% too large with Pr or Nd and 1 to 2% too small with Dy to Tm, against 0.5% too large with Y, La or Lu.", "Its values with spin–orbit coupling are our DFT code's without it, plus the changes that VASP finds in r²SCAN, since our DFT code can't add it with our PAW files that hold 4f electrons in the core."], "structure": {"origin_choice": 2, "cell": {"a": 4.384, "c": 9.819}, "sites": [["Nd", "2c", 0.25, 0.25, 0.2423], ["Ni", "2a", 0.75, 0.25, 0], ["Sb", "2b", 0.75, 0.25, 0.5], ["Sb", "2c", 0.25, 0.25, 0.8712]], "relaxed_in": "r²SCAN", "before_relaxation": {"source": "a calculated one from the Materials Project", "space_group": "P4/nmm", "origin_choice": 2, "cell": {"a": 4.392, "c": 9.788}, "sites": [["Nd", "2c", 0.25, 0.25, 0.2422], ["Ni", "2a", 0.75, 0.25, 0], ["Sb", "2b", 0.75, 0.25, 0.5], ["Sb", "2c", 0.25, 0.25, 0.8711]]}}, "values": {"formation_energy_eV_per_atom": -0.808, "energy_above_hull_meV_per_atom": 44, "band_gap_eV": 0.0, "states_at_fermi_level_per_eV_per_atom": 0.57, "unenhanced_sommerfeld_coefficient_mJ_per_K2_per_mol_of_atoms": 1.34, "density_g_per_cm3": 7.86, "volume_Å3_per_atom": 23.59, "magnetic_order_without_4f_moments": "none", "formation_energy_with_spin_orbit_eV_per_atom": -0.804, "band_gap_with_spin_orbit_eV": 0.0, "states_at_fermi_level_with_spin_orbit_per_eV_per_atom": 0.58, "dimensions_of_bonding": 3, "is_polar": false, "nearest_neighbours_Å": {"Ni–Sb": 2.53, "Sb–Sb": 3.1, "Nd–Ni": 3.23}, "neighbours": {"Nd": "4 Ni at 3.23 Å and 8 Sb (4 at 3.29 and 4 at 3.35 Å) [1 more Sb at 3.64 Å]", "Ni": "4 Sb at 2.53 Å, 4 Ni at 3.10 Å and 4 Nd at 3.23 Å", "Sb1": "4 Sb at 3.10 Å and 4 Nd at 3.35 Å", "Sb2": "4 Ni at 2.53 Å and 4 Nd at 3.29 Å [1 more Nd at 3.64 Å]"}, "lowest_mixture_of_other_formulas": [{"formula": "NdSb", "space_group": "Fm-3m", "share_of_atoms": 0.5, "formation_energy_eV_per_atom": -1.449, "structure_is_from": "the Materials Project"}, {"formula": "NiSb", "space_group": "P6_3/mmc", "share_of_atoms": 0.5, "formation_energy_eV_per_atom": -0.255, "structure_is_from": "the Materials Project"}], "energy_above_that_mixture_meV_per_atom": 44}, "notes_on_the_results": {"notes": ["The relaxed crystal is itself among the listed phases, one from the Materials Project, and the Materials Project or the COD lists a sample in its space group.", "No lower state came from starting with parallel or opposed spins."]}, "run_times": {"relaxation_and_ground_state": ["The learned potential PET-OMat, first guess at the structure, which DFT may not use (8 atoms): 7 s on 4 vCPUs (Intel Xeon).", "Our DFT code, r²SCAN single point, 10 runs: from 7 s (8 atoms, 192 k-points, light settings) to 28 s (16 atoms, 98 k-points, spin-polarised, light settings) on 4 vCPUs (AMD EPYC), summing to 2.3 min.", "Our DFT code, r²SCAN single point, 2 runs (16 atoms, spin-polarised, light settings): 12 s (96 k-points) and 15 s (100 k-points) on 16 vCPUs (AMD EPYC).", "Our DFT code, r²SCAN relaxation (8 atoms, 196 k-points, 5 steps): 22 s on 4 vCPUs (AMD EPYC).", "Our DFT code, r²SCAN single point with band energies (8 atoms, 256 k-points, bands at 126 k-points): 22 s on 4 vCPUs (AMD EPYC)."]}}